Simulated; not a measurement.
{"film": "amorphous InGaZnO₄ of low density (5.53 g/cm³)", "defect": "an oxygen vacancy", "method": "Plane-wave PAW DFT in VASP 6.6.1, with the potentials In_d, Ga_d_GW, Zn, O and H, at 450 eV, in a periodic amorphous cell of about 72 metal atoms, made self-consistent at the one k-point (¼, ¼, ¼). Each run begins with a rough one in PBEsol, which in a charged cell gives a BRMIX warning, as it starts from neutral atoms. Every run is a single point at a structure that r²SCAN relaxed in our DFT code, in a cell that a learned potential had quenched. A defect's structure is a minimum from a search about one site. It needn't be the lowest there, nor its charge the stable one. The cell has one defect for about 100 O, and a uniform background cancels any charge. Its O are matched to the perfect film's by the least movement, which also names any vacant site, and a distance from the defect is from the nearest of that site and its H. r²SCAN and LAK are meta-GGAs, and HSE06 is a screened hybrid. A quadrupole coupling, as NMR sees it, is C_Q = eQV_zz/h, where V_zz is the largest principal value in size of the electric field gradient at the nucleus, with the atoms at rest and no spin. η is that tensor's asymmetry, from 0 to 1, and near 1 the sign of C_Q means little. Q is 2.85783 for ²H, −25.58 for ¹⁷O, 772 for ¹¹⁵In, 107 for ⁷¹Ga and 122 for ⁶⁷Zn, in mb (Pyykkö, Mol. Phys. 116, 1328, 2018), the last good to 8%. The cores are frozen, so their polarisation is left out. The atoms described are any H, any hydroxyl's O, the nearest metal to any H on metal and, where electrons are trapped, the nearby metal or pair of metals whose spheres gain most s electrons in r²SCAN. Beside an H, those must also match the metals that hold the electrons in our DFT code. If that leaves no O or no metal, the most changed one is added, which is that within 4 Å whose 1s level the defect moves most, up or down. In, Ga and Zn count as bonded to O within 2.65, 2.35 and 2.5 Å, and to H within 2.45, 2.2 and 2.25, and H to O within 1.3.", "film's_making": "The film is modelled by 8 cubic, periodic and stoichiometric cells of 168 atoms, with no surface and no hydrogen of their own. A learned potential cooled each from a melt, at 10 K/ps from 1,900 to 700 K, in a swollen box that it then released, which left it less dense, with wider voids. r²SCAN relaxed the cells to zero pressure, though a cube keeps a shear stress of about 1 GPa, and aged them: it put a vacancy (neutral, and +2) or a proton at each O, or a hydride beside each metal atom, relaxed, undid that and relaxed again, and kept any form that was over 0.04 eV lower with no O–O or metal–metal bond. A wider search can still find lower ones. A sputtered or ALD film isn't made so, and its structure may differ.", "known_errors": "Against PySCF's r²SCAN with all electrons in 11 small molecules, the gradients at In, Ga and Zn were on average 10 to 12% too small with the usual potentials, and 2 to 4% with semicore ones, which free the next s and p shells. With either they were about 4% too small at O, and 3% too large at H. In four cells of amorphous InGaZnO₄, semicore potentials raised In's by 10%, Ga's by 9% and Zn's by 4%. No value here is corrected for that. In five defects' cells with the usual potentials, a cutoff of 600 eV or four k-points moved an element's in r²SCAN by under 1% on average. No larger cell was tried, and no second code has repeated a film.", "lab_check": "Against seven measured couplings of Zn, Ga and O in crystalline oxides and hydroxides, r²SCAN's median miss was 20%, which misses our bar of 15%, LAK's 20% and HSE06's 18%. r²SCAN's were 20 to 26% too small at three Ga, 43% at the one Zn, and up to 17% too large at three O. With semicore potentials, which we tried afterwards, its median miss was 18%. We found none at In or H, or in a film.", "series": "Quadrupole couplings: oxygen vacancies in amorphous InGaZnO₄ of low density (5.53 g/cm³)", "cell": {"name": "cell 6, site 164", "atoms_with_no_defect": "In24 Ga24 Zn24 O96", "side_Å": 13.27, "film's_density_g/cm³": 5.53}, "charge": "0", "metals_about_the_vacant_site_in_the_perfect_film": "InGaZn2", "atoms_within_4_Å_of_the_defect_or_described_below,_by_their_numbers_in_this_cell,_xyz_in_Å": "the vacant site: 0.00 0.00 0.00; Ga 43: 1.48 -0.67 -0.08; Zn 69: 0.03 0.85 -1.53; In 7: -1.22 1.50 1.02; Zn 53: -1.87 -1.74 0.67; O 108: -1.51 1.97 -0.97; O 166: -0.43 -2.71 -0.16; O 113: -2.04 -0.22 1.97; O 129: 0.51 2.56 1.38; O 93: 1.74 -1.71 -1.71; O 87: 3.04 0.35 0.43; O 154: 2.07 -2.09 1.00; O 143: -2.80 -1.08 -0.97; O 119: -0.87 0.04 -3.11; O 80: 1.19 2.02 -2.55; Ga 32: 0.41 -3.02 -1.74; In 17: 2.52 2.25 1.07; Ga 34: -2.06 -1.30 -2.63", "nuclei": [{"nucleus": "¹⁷O of atom 113", "is": "the most changed O within 4 Å", "neighbours_(and_how_many_O_each_metal_has)": "Zn at 2.01 Å (4 O), Zn at 2.10 Å (4 O), In at 2.13 Å (4 O), In at 2.28 Å (6 O)", "from_the_defect_Å": 2.85, "in_the_perfect_film": "Zn at 2.02 Å (5 O), Zn at 2.06 Å (4 O), In at 2.17 Å (5 O), In at 2.22 Å (6 O)", "moved_from_there_Å": 0.1, "in_the_perfect_film_in_r²SCAN": {"C_Q_MHz": 1.47, "η": 0.18}, "C_Q_MHz": {"r²SCAN": 2.31, "LAK": 2.1, "HSE06": 2.4}, "η": {"r²SCAN": 0.47, "LAK": 0.51, "HSE06": 0.5}}, {"nucleus": "⁷¹Ga of atom 43", "is": "a metal with a share of the trapped electrons", "neighbours": "O at 1.88, 1.93 and 1.95 Å; nearest metal Zn at 2.55 Å", "from_the_defect_Å": 1.63, "in_the_perfect_film": "O at 1.83, 1.83, 1.85 and 1.90 Å; nearest metal Ga at 3.07 Å", "moved_from_there_Å": 0.26, "s_electrons_gained_in_r²SCAN": 0.1, "in_the_perfect_film_in_r²SCAN": {"C_Q_MHz": -17.5, "η": 0.98}, "C_Q_MHz": {"r²SCAN": -25.2, "LAK": -26.4, "HSE06": -26.5}, "η": {"r²SCAN": 0.7, "LAK": 0.66, "HSE06": 0.68}}, {"nucleus": "⁶⁷Zn of atom 69", "is": "a metal with a share of the trapped electrons", "neighbours": "O at 1.94, 1.99 and 1.99 Å; nearest metal Ga at 2.55 Å", "from_the_defect_Å": 1.75, "in_the_perfect_film": "O at 1.91, 1.95, 1.97 and 1.98 Å; nearest metal In at 2.96 Å", "moved_from_there_Å": 0.33, "s_electrons_gained_in_r²SCAN": 0.05, "in_the_perfect_film_in_r²SCAN": {"C_Q_MHz": 12.8, "η": 0.98}, "C_Q_MHz": {"r²SCAN": 7.3, "LAK": 7.9, "HSE06": 8.1}, "η": {"r²SCAN": 0.76, "LAK": 0.77, "HSE06": 0.8}}], "other_atoms_within_4_Å": {"columns": "the atom (and its neighbours), its distance from the defect in Å, C_Q in MHz in the perfect film in r²SCAN, the same here in r²SCAN, LAK and HSE06, and η here in r²SCAN", "rows": ["In 7 (4 O, was 5 O) 2.19 130 -172 -170 -181 0.68", "Zn 53 (4 O, was 5 O) 2.64 -17.7 -13.8 -14.2 -14.4 0.50", "O 108 (InGaZn) 2.67 5.26 5.64 -5.19 5.84 0.98", "O 166 (InGaZn) 2.74 4.16 4.33 -4.06 4.54 0.96", "O 129 (In2Zn) 2.95 4.54 5.08 4.55 5.36 0.75", "O 93 (Ga3) 2.98 5.13 5.22 4.89 5.40 0.28", "O 87 (In2Ga) 3.09 4.20 3.37 3.12 3.58 0.28", "O 154 (In2Ga) 3.10 5.01 5.10 4.66 5.38 0.34", "O 143 (InGaZn) 3.15 5.13 5.14 4.68 5.40 0.50", "O 119 (Ga2Zn) 3.23 4.66 4.78 4.46 4.98 0.79", "O 80 (GaZn2) 3.46 4.52 4.63 4.37 4.72 0.29", "Ga 32 (4 O) 3.51 7.5 -7.5 -7.5 -7.8 0.66", "In 17 (4 O) 3.54 -188 -182 -178 -193 0.78", "Ga 34 (4 O) 3.59 14.0 13.9 13.9 14.5 0.59"]}, "run_times": ["r²SCAN ground state, with core levels and field gradients, in VASP, 2 runs (167 to 168 atoms): 677 to 847 s each on 16 vCPUs (Intel Xeon).", "LAK ground state, with core levels and field gradients, in VASP (167 atoms): 1,141 s on 16 vCPUs (AMD EPYC).", "HSE06 ground state, with core levels and field gradients, in VASP (167 atoms): 3,795 s on 16 vCPUs (AMD EPYC)."]}